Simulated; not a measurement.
{"material": "amorphous Pb₄₉Bi₂₈Ga₂₃ oxide", "family": "optical oxide films and glasses", "design": {"base": "Pb", "second": "Ga", "second_percent": 23, "third": "Bi", "third_percent": 28, "fourth": null, "fourth_percent": 0}, "nominal_atomic_percent": {"Bi": 12.42, "Ga": 10.2, "O": 55.65, "Pb": 21.73}, "method": "One cell of this glass, which learned potentials quenched from the melt and DFT then relaxed. One cell's values scatter about the glass's. Springs kept the hot anions from pairing. So fast a quench leaves more disorder than a real glass has, and the composition may really crystallise or unmix. VASP then calculated the cells in r²SCAN+rVV10 at one k-point, without spin. A cell counts as relaxed if no force is over 0.15 eV/Å. A learned potential proposes how the ions follow a strain or a field, and directions in which it slides are pinned. That can leave one cell's modulus a fifth too high. The moduli are Voigt's averages, an upper bound. Neighbours are counted within 1.32 times the cation's usual distance to its three nearest anions, and their means are over the cations. The mean bond length averages each kind of bond's median. The formation energy is from the elements' crystals and molecules, whose runs had their own cutoff and k-meshes, with no correction. The electrons' responses are plain r²SCAN's. The spectrum is of independent electrons on a finer mesh, with the empty bands raised by HSE06's shift. Tauc's line is fitted where α is 30,000 to 200,000 per cm, and no gap is given where it ends well below the cells' lowest transitions. The index is at 633 nm, from ε∞ in a finite field, with that spectrum's dispersion.", "check_against_measurements": {"summary": "Against measurements on dense films and bulk glasses of oxides and oxynitrides, this method's mean error, and its root-mean-square error in a change, were: density 1% low and 5% (45 cases); Young's modulus 18% low and 21% (29 cases); index 1% high and 3% (34 cases); dielectric constant κ 3% low and 37% (76 cases); Tauc gap 13% low and 23% (31 cases, and 1 with no value). Over amorphous materials of all sorts, they were 1% high and 2% for 50 bond lengths, and 1% high and 13% for 53 coordination numbers. No formation energy or thermal conductivity was compared.", "properties": {"density": {"bar": "met", "least_change_taken_as_resolved": "12%"}, "Young's modulus": {"bar": "missed, with an error in a change of 21% (23% among films), against a bar of 11% and 64% for predicting no change", "least_change_taken_as_resolved": "26%"}, "refractive index": {"bar": "missed, with an error in a change of 4.1% among films, against a bar of 3.5% and 19% for predicting no change", "least_change_taken_as_resolved": "7%"}, "dielectric constant κ": {"bar": "missed, with an error in a change of 37% (45% among films), against a bar of 15% and 90% for predicting no change", "least_change_taken_as_resolved": "57%"}, "Tauc gap": {"bar": "missed, with an error in a change of 23%, against a bar of 9% and 39% for predicting no change", "least_change_taken_as_resolved": "26%"}, "mean bond length": {"bar": "missed, with an error in a change of 2.7% among films, against a bar of 2% and 22% for predicting no change", "least_change_taken_as_resolved": "4%"}, "mean coordination number": {"bar": "missed, with an error in a change of 13% (15% among films), against a bar of 10% and 69% for predicting no change", "least_change_taken_as_resolved": "17%"}}}, "atoms_in_the_cell": {"Bi": 12, "Ga": 10, "O": 54, "Pb": 21}, "density_g_per_cm3": 7.67, "youngs_modulus_gpa": 35.627, "mean_coordination": 4.302, "mean_bond_length_angstrom": 2.19, "formation_energy_ev_per_atom": -1.41, "bulk_modulus_gpa": 24.55, "shear_modulus_gpa": 14.159, "failures": [], "structure_from_the_learned_potential": {"cubic_cell_side_angstrom": 12.73, "positions_angstrom": {"Bi": [[7.098, 2.854, 5.289], [10.83, 11.12, 8.742], [0.563, 9.484, 6.181], [7.721, 8.227, 10.059], [10.73, 7.74, 8.274], [2.256, 7.913, 12.189], [11.07, 4.33, 7.193], [1.191, 7.443, 2.963], [3.48, 4.532, 10.911], [1.453, 12.492, 4.208], [6.15, 6.636, 0.748], [4.504, 1.033, 10.723]], "Ga": [[0.118, 4.964, 10.24], [1.85, 6.958, 8.394], [4.914, 6.106, 8.349], [3.958, 9.023, 7.599], [7.622, 9.002, 3.037], [1.839, 2.152, 9.546], [0.288, 6.207, 5.715], [0.666, 0.562, 6.935], [0.352, 5.333, 0.671], [7.739, 9.875, 0.056]], "O": [[7.6, 0.952, 4.554], [0.419, 3.163, 10.464], [4.132, 10.759, 8.259], [9.102, 7.657, 3.243], [2.485, 1.81, 11.328], [9.578, 11.832, 4.749], [0.362, 3.544, 1.02], [5.424, 7.837, 7.728], [2.972, 10.82, 11.48], [3.041, 0.542, 9.129], [5.875, 4.693, 7.74], [1.553, 6.037, 9.951], [12.417, 6.229, 2.185], [10.393, 12.524, 10.212], [6.222, 10.965, 12.729], [3.212, 6.041, 7.44], [9.011, 3.313, 5.953], [8.045, 9.371, 4.936], [0.085, 1.035, 5.2], [2.185, 12.424, 6.202], [11.514, 5.174, 5.161], [10.087, 4.719, 2.51], [9.957, 6.195, 7.122], [8.586, 9.852, 1.637], [11.132, 9.298, 6.548], [2.961, 3.587, 9.076], [8.956, 11.771, 7.964], [2.648, 8.563, 8.864], [11.307, 5.236, 9.27], [12.289, 12.011, 7.557], [12.08, 5.598, 11.856], [5.138, 3.118, 10.903], [0.452, 7.394, 7.251], [12.711, 7.938, 4.704], [0.98, 2.045, 7.905], [5.687, 1.302, 8.898], [10.387, 1.749, 3.463], [3.62, 11.158, 1.92], [1.337, 9.1, 0.91], [3.205, 8.724, 5.933], [1.813, 6.009, 4.596], [0.521, 4.82, 7.071], [9.513, 7.229, 10.392], [8.346, 10.079, 10.976], [6.119, 10.323, 3.068], [4.184, 8.38, 0.304], [4.718, 6.042, 10.17], [6.29, 7.729, 2.506], [0.412, 10.738, 4.323], [8.697, 8.607, 8.086], [7.339, 3.996, 3.567], [7.164, 8.105, 12.37], [8.005, 5.615, 0.894], [2.005, 6.188, 0.614]], "Pb": [[2.125, 10.948, 9.393], [6.713, 3.296, 9.202], [10.397, 1.155, 5.63], [2.415, 3.723, 6.869], [8.928, 0.216, 2.874], [9.933, 6.913, 1.389], [10.434, 9.614, 4.335], [4.294, 9.105, 2.705], [3.854, 6.717, 5.318], [1.835, 11.241, 0.646], [11.922, 3.552, 3.252], [7.704, 11.491, 5.95], [4.384, 0.07, 7.297], [0.349, 1.914, 12.31], [9.927, 5.21, 11.093], [8.247, 12.34, 10.088], [8.379, 3.555, 1.702], [7.549, 7.653, 6.419], [4.937, 9.735, 11.343], [5.641, 12.087, 1.851], [9.182, 5.551, 4.491]]}}, "structure_relaxed_by_dft": {"cubic_cell_side_angstrom": 12.216, "positions_angstrom": {"Bi": [[5.88, 2.491, 3.95], [10.738, 11.043, 9.781], [1.039, 9.134, 5.444], [7.721, 9.173, 9.341], [10.639, 7.892, 7.713], [1.85, 7.481, 11.283], [10.986, 4.327, 6.988], [1.825, 6.694, 2.417], [3.671, 4.051, 10.683], [1.062, 0.029, 3.875], [5.805, 6.421, 0.298], [4.403, 0.766, 10.232]], "Ga": [[0.033, 4.766, 9.961], [1.898, 6.429, 7.96], [5.107, 5.756, 8.193], [4.117, 8.546, 7.392], [7.312, 7.971, 3.041], [1.783, 2.08, 9.051], [0.651, 5.995, 5.252], [0.358, 0.509, 6.805], [0.259, 4.758, 0.588], [7.19, 9.575, 0.471]], "O": [[6.702, 1.052, 2.659], [0.287, 2.941, 9.949], [4.091, 10.333, 7.867], [8.643, 6.767, 3.506], [2.519, 1.768, 10.85], [8.782, 11.395, 4.383], [0.135, 2.976, 0.894], [5.659, 7.531, 7.747], [2.35, 10.114, 11.191], [2.745, 0.394, 8.655], [5.981, 4.561, 7.109], [1.595, 5.707, 9.658], [0.069, 5.526, 2.265], [10.155, 0.574, 10.756], [5.487, 10.346, 0.727], [3.481, 5.738, 7.176], [7.025, 2.036, 5.621], [6.812, 8.654, 4.691], [11.639, 0.757, 5.226], [1.711, 11.751, 5.853], [11.454, 4.827, 4.899], [9.833, 4.438, 2.341], [9.942, 6.238, 6.597], [8.151, 9.216, 1.963], [11.176, 9.296, 6.048], [3.139, 3.352, 8.707], [8.826, 11.097, 8.872], [2.787, 8.002, 8.611], [10.997, 5.465, 8.833], [11.9, 11.977, 8.323], [11.286, 5.32, 11.492], [5.252, 2.623, 10.779], [0.738, 7.306, 6.718], [0.538, 7.55, 4.058], [0.992, 2.138, 7.335], [5.441, 1.073, 8.347], [9.493, 1.971, 3.649], [2.626, 10.897, 2.511], [1.05, 8.226, 1.053], [3.631, 8.292, 5.6], [2.262, 5.416, 4.497], [0.905, 4.858, 6.981], [9.312, 7.901, 9.916], [8.081, 10.459, 11.333], [5.271, 10.979, 3.692], [3.845, 7.649, 12.001], [5.114, 5.511, 9.981], [5.78, 7.396, 2.203], [0.02, 10.46, 3.626], [8.598, 8.637, 7.322], [6.956, 4.028, 2.976], [6.683, 8.09, 11.607], [8.068, 5.725, 0.455], [1.881, 5.619, 0.254]], "Pb": [[1.926, 10.363, 8.916], [6.907, 2.726, 7.831], [9.381, 1.009, 5.664], [2.693, 3.531, 6.466], [8.759, 0.293, 2.386], [9.984, 6.663, 1.661], [10.168, 9.49, 4.039], [4.129, 9.172, 3.244], [4.291, 6.195, 5.048], [1.059, 10.412, 0.944], [11.586, 3.176, 3.216], [6.773, 10.756, 5.344], [4.073, 0.079, 6.792], [0.26, 1.419, 11.632], [9.082, 5.746, 10.41], [7.974, 0.332, 10.556], [8.18, 3.571, 1.121], [7.501, 7.039, 6.232], [4.592, 9.487, 10.966], [4.705, 12.114, 1.838], [8.745, 4.652, 4.351]]}}, "run_times": ["melt and quench on the learned potential PET-MAD-S 1.6 (with VASP's single points, to correct its pressure), 6 runs (97 to 99 atoms): 6,489 to 8,166 s each on 4 vCPUs (AMD EPYC).", "r²SCAN+rVV10 relaxation in VASP, 6 runs (97 to 99 atoms): 2,520 to 9,710 s each on 16 vCPUs (AMD EPYC, Intel Xeon).", "r²SCAN response to a field in VASP, 3 runs (97 to 99 atoms): 2,571 to 4,457 s each on 16 vCPUs (AMD EPYC, Intel Xeon).", "r²SCAN response to a field in VASP (again, by damped steps, as the Born charges had missed their sum rule), with no result, 2 runs: 5,114 to 7,546 s each on 16 vCPUs (AMD EPYC).", "r²SCAN+rVV10 elastic constants in VASP, 6 runs (97 to 99 atoms): 2,502 to 3,547 s each on 16 vCPUs (AMD EPYC, Intel Xeon).", "HSE06 levels in VASP, 4 runs (97 to 99 atoms): 284 to 557 s each on 16 vCPUs (AMD EPYC).", "r²SCAN optical spectrum in VASP, 4 runs (97 to 99 atoms): 820 to 1,551 s each on 16 vCPUs (AMD EPYC, Intel Xeon).", "r²SCAN response to a field in VASP (again, by damped steps, as the Born charges had missed their sum rule) (97 atoms): 2,926 s on 16 vCPUs (Intel Xeon).", "r²SCAN+rVV10 force constants in VASP, 2 runs (97 to 99 atoms): 1,605 to 1,966 s each on 16 vCPUs (AMD EPYC).", "r²SCAN response to a field in VASP, with no result: 20,868 s on 16 vCPUs (AMD EPYC)."]}